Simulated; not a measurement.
{"title": "Dissociative adsorption, on bare Al(111): Ti(NMe₂)₄ dissociates at its bond to NMe₂", "sort": "dissociative adsorption", "process": "Steps of this sort occur in chemical vapour and atomic layer deposition. These molecules and this surface are one of many combinations that were calculated for comparison, and need not be a working process.", "equation": "Ti(NMe₂)₄ → Ti(NMe₂)₃* + NMe₂*", "notation": "A star marks what is bound to the surface. NMe₂ is dimethylamido.", "surface": "bare Al(111)", "molecules": ["Ti(NMe₂)₄, tetrakis(dimethylamido)titanium (TDMAT)"], "series": [{"series": "on several surfaces: Ti(NMe₂)₄ dissociates at its bond to NMe₂", "what_changes": "the surface", "here": "bare Al(111)"}, {"series": "on bare Al(111): M(NMe₂)₄ dissociates at its bond to NMe₂", "what_changes": "the central atom M", "here": "Ti"}, {"series": "on bare Al(111): TiL₄ dissociates at its bond to L", "what_changes": "the ligand L", "here": "NMe₂"}, {"series": "on bare Al(111): Ti(NMe₂)₄ loses one NMe₂ after another, the first as it arrives from the gas", "what_changes": "the number of ligands already lost", "here": 0}], "method": {"slab": "The slab was cut from the bulk crystal, with 4 atomic layers. The lowest 2 are held at the bulk's places. The cell has r²SCAN+rVV10's own lattice constants. For this record DFT relaxed all but the 32 held atoms of the slab's 64 (Al₆₄), in a periodic cell of 11.28 by 11.28 Å at 120° (1.10 nm²) that is 27.5 Å high.", "dft": "Plane-wave PAW DFT in our DFT code, with a cutoff of 510 eV (around which the plane waves fade out), a 3×3 mesh of k-points centred on Γ, Gaussian smearing of 0.2 eV and a dipole correction. Each gas is one molecule in a box, at the same cutoff. Structures were converged on r²SCAN+rVV10's own forces, to 0.03 eV/Å unless a doubt says otherwise, by our optimiser, in which a learned potential only chooses the next point. Each energy is then a single point with a search for lower electronic states, magnetic ones included. The values in rev-vdW-DF2 and RPBE are such single points on r²SCAN+rVV10's structures, and not those methods' own minima or saddles. RPBE has no dispersion term, so can put a state that dispersion binds, as it does a large adsorbed molecule, far too high.", "search": "Paths were searched with the potential PET-MAD (PET-MAD-S 1.6, learned from r²SCAN without spin), with D3(BJ) added. From 6 choices of reacting atoms it relaxed 224 poses with the bonds half made, tried to climb from 32 of them to saddles, and drove the bonds from 20 other starts, and found 12 paths, repeats included. The choices were of these sorts: over one Al atom; with the molecule's Ti brought to an Al atom bonded to nine Al, and its N to an Al atom bonded to nine Al; with only the ligand brought to an Al atom bonded to nine Al. A second learned potential made 191 further searches for saddles and relaxed 200 poses of the adsorbed gas. 6 of the lowest paths were then tried in DFT. The record gives one that runs downhill from the gas if there is one, and otherwise the lowest, preferring those without side reactions. Each saddle has a negative curvature in DFT, and was followed down on both sides. A lower path, or another reaction altogether, may exist. Any barrier between the gas and the path's start wasn't searched for in DFT.", "zero_point_terms": "They are harmonic, from the vibrations of 14 atoms at and around the reacting bonds, with all the others held. Each is for r²SCAN+rVV10's own states, and needn't suit a method whose value is between others. None is given for a value whose free molecule isn't wholly among those atoms.", "warnings": "The optimiser's points go through the program's interface for dynamics, which can warn of a trajectory's energy whenever the search jumps to an unrelated structure. A real change of electronic state at a given structure shows against its single point, and is then listed as a doubt."}, "known_errors": ["This sort of step missed our check against measurements. Against 10 barriers from the gas to the dissociation of H₂, CH₄ and NH₃ on elemental metals, derived from experiments, r²SCAN+rVV10 was off by 0.34 eV on average (55% of their mean size), and too low in 9. Of 24 differences over 0.3 eV between those cases, r²SCAN+rVV10 had the right sign in 24, and was off by 0.26 eV (35%) on average. Most of the references are for a rigid face, where ours relaxes. That of H₂ on Ru is on the way in from the gas, where ours is a later saddle. No precursor was checked.", "In 97 random steps of this kind, searched with one potential, a second search with twice the tries found a path more than 0.1 eV lower, or one with no barrier, in 16, where barriers averaged 0.9 eV. Three slower ones hadn't ended, and neither search can find a mechanism that wasn't among its routes.", "On our structures, mostly of non-metals, VASP's single points repeated 133 of r²SCAN+rVV10's barriers to 0.008 eV on average (1% of their mean size), and 159 reaction energies to 0.012 eV (1%). A finer k-mesh moved such values by under 0.01 eV on average (under 1%), and by 0.17 eV at most.", "Energies are electronic ones, extrapolated to no smearing, with no zero-point, thermal or entropy terms and no spin–orbit coupling. They hold for this slab and coverage, and the slab's size wasn't varied for this case."], "doubts": ["Some of these results are doubtful; see the notes after them."], "reacting_bonds": {"site_and_mechanism": "over one Al atom", "bonds_to_break": ["Ti65–N76"], "pairs_that_the_search_drew_together": ["Ti65–Al51", "N76–Al51"]}, "outcome": "One saddle was found on the path.", "values": [{"quantity": "barrier, for a part of the step", "definition": "The energy of the saddle less that of the path's start.", "eV": {"r²SCAN+rVV10": 0.5, "rev-vdW-DF2": 0.4, "RPBE": 0.38}, "agreement": "The slab's 2 methods with dispersion span 0.10 eV, or 20% of r²SCAN+rVV10's value.", "zero_point_term_to_add_eV": {"r²SCAN+rVV10": -0.05}}, {"quantity": "saddle's energy from the gas, for a part of the step", "definition": "The energy of the saddle less that of the reactants apart. It's negative where the saddle lies below the gas's level.", "eV": {"r²SCAN+rVV10": -0.81, "rev-vdW-DF2": -0.91, "RPBE": 1.37}, "agreement": "The slab's 2 methods with dispersion agree on the sign, and span 0.10 eV, or 12% of r²SCAN+rVV10's value. RPBE, without dispersion, has the opposite sign to r²SCAN+rVV10."}, {"quantity": "reverse barrier, for a part of the step", "definition": "The energy of the saddle less that of the path's end.", "eV": {"r²SCAN+rVV10": 0.22, "rev-vdW-DF2": 0.22, "RPBE": 0.16}, "agreement": "The slab's 2 methods with dispersion span 0.00 eV, or 0% of r²SCAN+rVV10's value.", "zero_point_term_to_add_eV": {"r²SCAN+rVV10": -0.02}}, {"quantity": "largest rise", "definition": "Each method's own largest rise from one state to a later one, between the reactants and the products, among the states that it calculated. In r²SCAN+rVV10 it's from the path's start to the saddle.", "eV": {"r²SCAN+rVV10": 0.5, "rev-vdW-DF2": 0.4, "RPBE": 1.37}, "agreement": "The slab's 2 methods with dispersion span 0.10 eV, or 20% of r²SCAN+rVV10's value.", "zero_point_term_to_add_eV": {"r²SCAN+rVV10": -0.05}}, {"quantity": "adsorption energy", "definition": "The energy of the path's start less that of the reactants apart. It's negative where the gas binds, before it reacts. Only places near the reacting sites were searched.", "eV": {"r²SCAN+rVV10": -1.31, "rev-vdW-DF2": -1.31, "RPBE": 0.99}, "agreement": "The slab's 2 methods with dispersion agree on the sign, and span 0.00 eV, or 0% of r²SCAN+rVV10's value. RPBE, without dispersion, has the opposite sign to r²SCAN+rVV10."}, {"quantity": "reaction energy", "definition": "The energy of the path's end less that of the reactants apart. It's negative where the step releases energy. The product is the minimum in which this path ends, and may not be the lowest.", "eV": {"r²SCAN+rVV10": -1.03, "rev-vdW-DF2": -1.13, "RPBE": 1.21}, "agreement": "The slab's 2 methods with dispersion agree on the sign, and span 0.10 eV, or 10% of r²SCAN+rVV10's value. RPBE, without dispersion, has the opposite sign to r²SCAN+rVV10."}], "notes": ["Where two minima follow each other on the path, the saddle between them wasn't located. They can differ in conformation or in bonding.", "A separate search over sites and conformers found no product of this equation alone that lies more than 0.05 eV below this path's.", "The first search's path had its top at -0.81 eV from the reactants apart in r²SCAN+rVV10, and a saddle at which none of the step's bonds was clearly changing. So the search was repeated from another seed. That gave no path, so this record gives the first.", "No rate is given, since the barrier or the vibrations that were calculated don't support one."], "states": {"about": "All of these are r²SCAN+rVV10's, unless a key names another method. An atom's number is its place in the cell, and a bonded neighbour is any atom within about 1.3 times the sum of the covalent radii, which at a saddle can be a mere contact. Energies count from the surface before the step, with any arriving gas far away. An imaginary wavenumber is from DFT's curvature along a direction that the optimiser's model gave, so its size is a lower limit. Bader's charges are left out where their basins were doubtful, and on a slab with covalent bonds between like atoms, where their signs can mislead. Löwdin's are on another scale, and are too positive by the electrons that their orbitals miss, as their mean shows. Where a molecule has no bound empty level, its LUMO is a state of its box. The dipole is the whole cell's, and is positive where its positive end is on top.", "in_order": [{"state": "the surface before the step", "is": "a minimum", "bonded_neighbours_Å": {"Al51": "9 Al at 2.82 to 2.83"}, "loewdin_charges_e": {"Al51": 0.05, "mean of all atoms": 0.05}, "work_function_eV": 4.14, "dipole_e_Å": 0.0}, {"state": "the arriving gas", "is": "a molecule of TiC₈H₂₄N₄", "lengths_Å": {"Ti65–N76": 1.91}, "bonded_neighbours_Å": {"Ti65": "N76 1.91, N94 1.91, N85 1.91, N67 1.91", "N76": "C75 1.44, C77 1.45, Ti65 1.91"}, "bader_charges_e": {"Ti65": 2.07, "N76": -1.22}, "loewdin_charges_e": {"Ti65": 1.26, "N76": -0.43, "mean of all atoms": 0.04}, "homo_lumo_gap_eV": {"r²SCAN+rVV10": 3.47}}, {"state": "the path's start", "is": "a minimum", "energy_eV": -1.31, "lengths_Å": {"Ti65–N76": 2.28, "Ti65–Al51": 3.29, "N76–Al51": 1.97}, "bonded_neighbours_Å": {"Al51": "N76 1.97, Al56 2.82, Al52 2.83, Al63 2.88, Al55 2.89, Al62 2.90, Al50 2.90, Ti65 3.29", "Ti65": "N94 1.91, N85 1.92, N76 2.28, N67 2.29, Al56 3.10, Al52 3.11, Al51 3.29", "N76": "C77 1.47, C75 1.47, Al51 1.97, Ti65 2.28"}, "loewdin_charges_e": {"Al51": 0.29, "Ti65": 1.25, "N76": -0.45, "mean of all atoms": 0.04}, "work_function_eV": 2.82, "dipole_e_Å": 0.79, "other_bonds_since_the_reactants": "Al52–Ti65, Al53–N67 and Al56–Ti65 formed"}, {"state": "intermediate 1", "is": "a minimum", "energy_eV": -0.82, "lengths_Å": {"Ti65–N76": 3.74, "Ti65–Al51": 3.6, "N76–Al51": 1.86}, "other_bonds_since_the_reactants": "Al52–Ti65, Al53–Ti65, Al53–N67 and Al56–Ti65 formed"}, {"state": "the saddle", "is": "a saddle", "energy_eV": -0.81, "lengths_Å": {"Ti65–N76": 3.96, "Ti65–Al51": 3.57, "N76–Al51": 1.89}, "imaginary_wavenumber_per_cm": 60, "bonded_neighbours_Å": {"Al51": "N76 1.89, Al62 2.82, Al55 2.87, Al52 2.88, Al50 2.91, Al63 2.92, Al56 2.94", "Ti65": "N85 1.91, N94 1.93, N67 2.09, Al56 2.83, Al53 2.90, Al52 2.94", "N76": "C77 1.45, C75 1.45, Al51 1.89"}, "loewdin_charges_e": {"Al51": 0.34, "Ti65": 1.15, "N76": -0.44, "mean of all atoms": 0.04}, "work_function_eV": 2.98, "dipole_e_Å": 0.69, "other_bonds_since_the_reactants": "Al52–Ti65, Al53–Ti65, Al53–N67 and Al56–Ti65 formed"}, {"state": "the path's end", "is": "a minimum", "energy_eV": -1.03, "lengths_Å": {"Ti65–N76": 4.27, "Ti65–Al51": 3.34, "N76–Al51": 2.11}, "bonded_neighbours_Å": {"Al51": "N76 2.11, Al62 2.75, Al52 2.84, Al55 2.89, Al63 2.92, Al56 2.94, Al50 2.95, Al34 3.17", "Ti65": "N85 1.91, N94 1.94, N67 2.13, Al56 2.82, Al52 2.90, Al53 2.96", "N76": "C77 1.47, C75 1.47, Al62 2.05, Al51 2.11"}, "loewdin_charges_e": {"Al51": 0.22, "Ti65": 1.13, "N76": -0.43, "mean of all atoms": 0.04}, "work_function_eV": 2.85, "dipole_e_Å": 0.77, "other_bonds_since_the_reactants": "Al52–Ti65, Al53–Ti65, Al53–N67, Al56–Ti65 and Al62–N76 formed"}]}, "structures": {"about": "Positions in Å of the reacting groups and the atoms that hold them, with the vacuum along +z. The slab is periodic in its plane, so two bonded atoms may be printed a cell apart. The minima and saddles are r²SCAN+rVV10's.", "the path's start": "Al51 2.82 1.67 13.40; Al52 1.39 4.07 12.92; Al53 2.82 6.44 13.39; Al56 4.25 4.06 12.92; Al62 1.42 -0.80 12.86; Ti65 2.82 4.05 15.68; C66 1.55 6.91 15.93; N67 2.77 6.31 15.36; C68 3.89 7.01 16.01; H69 1.56 6.85 17.02; H70 1.48 7.97 15.66; H71 0.66 6.40 15.56; H72 3.80 8.10 15.87; H73 4.85 6.71 15.58; H74 3.91 6.80 17.08; C75 4.10 1.20 15.94; N76 2.87 1.79 15.37; C77 1.75 1.09 16.02; H78 4.17 0.14 15.67; H79 4.99 1.71 15.56; H80 4.08 1.27 17.03; H81 0.79 1.39 15.60; H82 1.74 1.30 17.10; H83 1.85 0.00 15.89; C84 5.75 4.41 16.44; N85 4.39 4.07 16.78; C86 4.34 3.56 18.14; H87 5.82 4.81 15.43; H88 6.40 3.53 16.49; H89 6.15 5.16 17.14; H90 3.38 3.09 18.37; H91 5.12 2.81 18.30; H92 4.51 4.36 18.87; C93 -0.11 3.69 16.45; N94 1.25 4.04 16.77; C95 1.30 4.56 18.13; H96 -0.19 3.27 15.44; H97 -0.51 2.95 17.16; H98 -0.77 4.57 16.48; H99 2.26 5.03 18.35; H100 0.52 5.32 18.28; H101 1.13 3.77 18.87", "the saddle": "Al51 2.82 1.56 13.54; Al52 1.45 4.04 12.98; Al53 2.82 6.57 13.34; Al56 4.26 4.05 12.96; Al62 1.43 -0.81 12.89; Ti65 2.99 4.57 15.43; C66 1.55 7.14 15.98; N67 2.79 6.65 15.36; C68 3.90 7.38 16.00; H69 1.56 6.95 17.06; H70 1.43 8.22 15.81; H71 0.68 6.63 15.55; H72 3.74 8.46 15.91; H73 4.85 7.15 15.51; H74 3.97 7.12 17.06; C75 3.36 -0.20 15.88; N76 2.45 0.66 15.15; C77 1.25 0.85 15.94; H78 2.96 -1.22 15.99; H79 4.33 -0.27 15.37; H80 3.55 0.18 16.90; H81 0.53 1.49 15.42; H82 1.47 1.33 16.91; H83 0.74 -0.11 16.15; C84 6.02 4.68 16.36; N85 4.68 4.16 16.22; C86 4.61 2.78 16.65; H87 6.12 5.68 15.94; H88 6.75 4.03 15.85; H89 6.31 4.72 17.42; H90 3.60 2.37 16.50; H91 5.30 2.15 16.06; H92 4.86 2.68 17.71; C93 0.17 4.13 16.55; N94 1.61 4.15 16.70; C95 1.95 4.00 18.11; H96 -0.12 4.22 15.50; H97 -0.26 3.19 16.93; H98 -0.30 4.95 17.10; H99 3.02 4.08 18.27; H100 1.46 4.78 18.71; H101 1.60 3.03 18.51", "the path's end": "Al51 2.79 1.57 13.46; Al52 1.43 4.01 12.94; Al53 2.83 6.46 13.37; Al56 4.29 4.03 12.92; Al62 1.45 -0.81 13.14; Ti65 2.95 4.29 15.38; C66 1.53 6.88 16.00; N67 2.78 6.41 15.37; C68 3.89 7.09 16.06; H69 1.53 6.65 17.07; H70 1.43 7.97 15.87; H71 0.67 6.40 15.54; H72 3.75 8.18 16.03; H73 4.84 6.87 15.57; H74 3.94 6.77 17.11; C75 2.98 -0.59 15.70; N76 2.05 0.16 14.84; C77 0.94 0.58 15.72; H78 2.55 -1.55 16.00; H79 3.93 -0.79 15.19; H80 3.21 -0.02 16.61; H81 0.19 1.16 15.17; H82 1.32 1.22 16.53; H83 0.44 -0.29 16.16; C84 5.98 4.35 16.36; N85 4.63 3.87 16.19; C86 4.51 2.48 16.58; H87 6.10 5.36 15.97; H88 6.69 3.70 15.82; H89 6.26 4.34 17.42; H90 3.49 2.11 16.41; H91 5.19 1.84 15.99; H92 4.74 2.34 17.65; C93 0.10 3.87 16.48; N94 1.54 3.87 16.64; C95 1.87 3.69 18.05; H96 -0.18 3.96 15.43; H97 -0.34 2.94 16.87; H98 -0.36 4.70 17.04; H99 2.94 3.77 18.22; H100 1.37 4.46 18.66; H101 1.53 2.72 18.42"}, "notes_on_the_results": {"doubts": ["Ti65–N76 parted between the path's start and intermediate 1, where no saddle was located, so the saddles given are those of other parts of the step.", "Intermediate 1 lies 0.49 eV above the path's start. No path up to it was converged, so a higher saddle may lie there.", "Another proposed path, which might be lower, came to nothing in DFT. The path has a hump, at which no saddle was found.", "In the saddle the molecule comes within 2.9 Å of its periodic image, so the values are those of a crowded layer.", "At the saddle none of the step's own bonds is clearly forming or breaking: each is either well beyond a bond's length or little changed by the unstable mode, in which N76 moves most. So it's either a very loose saddle or that of another motion on the way, such as a group's turning. Values that rest on it are this path's, and a better path may lie lower."]}, "run_times": ["search for the step's paths with the learned potential PET-MAD and D3(BJ), 2 runs (101 atoms): 4,395 to 8,878 s each on 16 vCPUs (AMD EPYC).", "first guesses at the step's saddles with the learned potential PET-MAD and D3(BJ), 2 runs (101 atoms): 444 to 638 s each on 16 vCPUs (AMD EPYC, Intel Xeon).", "searches for saddles and their ends with a learned potential, and not DFT, 6 runs (101 atoms): 25 to 740 s each on one shared H100.", "turning groups about their bonds, with no energies, 2 runs: 3 s each on 4 vCPUs (Intel Xeon).", "relaxations with a learned potential, and not DFT, 3 runs (101 atoms): 29 to 102 s each on one shared H100.", "checks of the proposed structures with the learned potential PET-MAD and D3(BJ), 3 runs (101 atoms): 26 to 260 s each on 8 vCPUs (AMD EPYC, Intel Xeon).", "r²SCAN+rVV10 relaxation in our DFT code, with the learned potential PET-MAD choosing the steps, 14 runs (64 to 101 atoms): 28 to 557 s each on 16 vCPUs (AMD EPYC, Intel Xeon).", "r²SCAN+rVV10 single point in our DFT code, with a search for lower electronic states, 18 runs (64 to 101 atoms): 172 to 848 s each on 16 vCPUs (AMD EPYC, AMD EPYC 9755, Intel Xeon).", "r²SCAN+rVV10 relaxation of a molecule in our DFT code, with the learned potential PET-MAD choosing the steps (37 atoms): 38 s on 16 vCPUs (AMD EPYC).", "r²SCAN+rVV10 single point of a molecule in our DFT code, with a search for lower electronic states (37 atoms): 40 s on 16 vCPUs (AMD EPYC).", "r²SCAN+rVV10 search for saddles and their ends in our DFT code, with the learned potential PET-MAD choosing the steps, 2 runs (101 atoms): 4,667 to 28,703 s each on 16 vCPUs (AMD EPYC, Intel Xeon).", "search for the lowest product with the learned potential PET-MAD and D3(BJ) (101 atoms): 632 s on 16 vCPUs (AMD EPYC).", "rev-vdW-DF2 single point of a molecule in our DFT code, with a search for lower electronic states (37 atoms): 34 s on 16 vCPUs (AMD EPYC).", "RPBE single point of a molecule in our DFT code, with a search for lower electronic states (37 atoms): 15 s on 16 vCPUs (AMD EPYC).", "rev-vdW-DF2 single point in our DFT code, with a search for lower electronic states, 3 runs (64 to 101 atoms): 105 to 248 s each on 16 vCPUs (AMD EPYC, Intel Xeon Platinum 8488C).", "RPBE single point in our DFT code, with a search for lower electronic states, 3 runs (64 to 101 atoms): 86 to 152 s each on 16 vCPUs (AMD EPYC, Intel Xeon, Intel Xeon 6975P-C).", "rev-vdW-DF2 single points on 3 structures in our DFT code, with a search for lower electronic states (101 atoms): 1,200 s on 16 vCPUs (Intel Xeon).", "RPBE single points on 3 structures in our DFT code, with a search for lower electronic states (101 atoms): 281 s on 16 vCPUs (AMD EPYC).", "r²SCAN+rVV10 force constants by finite differences in our DFT code, 8 runs (37 to 101 atoms): 80 to 3,031 s each on 16 vCPUs (AMD EPYC, Intel Xeon)."]}